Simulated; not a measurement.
{"formula": "GdLuCu2Ge2", "space_group": "P3m1", "property": "magnetic ground state among collinear orders", "method": {"name": "r²SCAN", "program": "dft", "known_error": "On compounds whose moments are Gd's in our tests, it told rightly whether a magnet has a net moment or is an antiferromagnet in 74 of 88, and gave a net moment to 14 of the 68 antiferromagnets. Its competing phases and elements may have used any of our builds. Put on one zero, their energies agreed within 0.13 meV per atom in nine of ten, but about one magnetic run in fifty ended in another state."}, "notes": ["The moments are spins alone, and a site's is that within a sphere whose radius is about 0.4 of its atom's shortest bond.", "r²SCAN can choose the wrong magnetic order in a metal."], "caution": "Some of these results are doubtful; see the notes after them.", "structure": {"cell": {"a": 4.21, "c": 7.245}, "sites": [["Gd", "1a", 0, 0, 0], ["Lu", "1a", 0, 0, 0.498], ["Cu", "1b", "1/3", "2/3", 0.2972], ["Cu", "1c", "2/3", "1/3", 0.7571], ["Ge", "1b", "1/3", "2/3", 0.7178], ["Ge", "1c", "2/3", "1/3", 0.2358]], "relaxed_in": "r²SCAN", "starting_structure": "a calculated one from the Open Quantum Materials Database"}, "values": {"magnetic_order": "antiferromagnetic", "kind_of_order_is_decided_in_this_method": false, "net_moment_μB_per_formula_unit": 0.0, "site_moments_μB": {"Gd": [7.07, -7.07]}, "list_of_orders": [{"order": "the ground state's order (spins opposed in none of the Gd–Gd pairs at 4.21 Å, all at 7.25 Å and none at 7.29 Å)", "energy_meV_per_magnetic_atom": -2.4}, {"order": "spins opposed in 2/3 of the Gd–Gd pairs at 4.21 Å, none at 7.25 Å and 2/3 at 7.29 Å", "energy_meV_per_magnetic_atom": -0.6}, {"order": "parallel spins", "energy_meV_per_magnetic_atom": 0}, {"order": "spins opposed in 2/3 of the Gd–Gd pairs at 4.21 Å, none at 7.25 Å and 1/3 at 7.29 Å", "energy_meV_per_magnetic_atom": 0.3}]}, "ground_state": {"method": "r²SCAN", "program": "dft", "energy_above_hull_meV_per_atom": 0}, "notes_on_the_results": {"notes": ["By their coarse meshes of k-points, the list's energies can be several meV off.", "The magnetic order is undecided, since the lowest states are too close to rank with confidence. One of them has a net moment of 7.1 μB per formula unit, and the values are for another. Spins are parallel out to 4.21 Å, and opposed in all of the Gd–Gd pairs at 7.25 Å and in none at 7.29 Å. The spins form alternating (001) layers, 7.2 Å apart.", "This is the lowest state found from six collinear starts. The list's distances and energies, per Gd, are from rougher runs with fewer k-points, on the structure relaxed from parallel spins. With the full k-points, and relaxed only where that promised a gain, this state lies 0.5 meV per Gd below parallel spins. Relaxing this order promised next to no gain, so its structure is the one to which the parallel start relaxed. The list leaves out further states, from +1.8 up."]}}